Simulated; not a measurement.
{"material": "amorphous SiO₂/largely crystalline HfO₂ with an oxide layer of 50% Ge and 50% Zr", "family": "dipole layers between amorphous silica and largely crystalline hafnia", "design": {"dopant": "Ge", "codopant": "Zr", "share": 50}, "added_cations_1e14_per_cm2": {"Ge": 3.63, "Zr": 3.63}, "method": "Learned potentials made this structure. NEP89 quenched the two films, and PET-MAD relaxed them, and then, with every mass set to 25 u, melted the middle of the stack at 5000 K, held it at 3200 K for 4.5 ps, cooled it to 1400 K in 9 ps and then to 100 K, and relaxed it. r²SCAN at 500 eV (PAW, Γ point, dipole correction) then relaxed it for up to 12 steps, towards 0.12 eV/Å. Atoms tagged 0 stayed where the potentials put them, and those tagged 2 moved as one body. The undoped stacks' and crystalline oxides' values were calculated beforehand in the DFT code, with the same PAW files. A threshold shift is the vacuum step of a blank, which is the same stack with a layer of HfO₂, less this stack's.", "check_against_measurements": "This method missed its check: for six elements, differences between mean shifts were 0.32 V off, where 0.25 was allowed and predicting no change gives 0.44. That supports a large change's direction, and not its size. The other quantities are unchecked. No measured shift was compared for Ge. No measured shift was compared for Zr.", "limits": "There is no silicon channel, gate metal or fixed charge, and the layer was put at the interface by hand. The potentials have no explicit long-range electrostatics. PET-MAD's energies favour large dipoles more than r²SCAN's do, so it probably exaggerates differences between layers. The slab's free faces can set its gap. The melt's height is fixed by an assumed volume for each oxide, which the added thickness mostly repeats.", "note": "This is one small glass. Its step scatters from glass to glass by 0.6 to 1.2 V, depending on the layer, so only the mean of many is a prediction. A state's shares are as the DFT code divides it among the atoms, and another division would give other shares.", "zero_of_the_shifts": "The blank only adds HfO₂ to HfO₂, which should shift nothing, yet its vacuum step lies 0.26 ± 0.05 V from that of the stack with no layer, for an unknown cause. So the zero of these shifts is unsure by about that much, and those from the blank were mostly more negative than the measured ones. This layer's mean shift is negative from the blank and positive from the stack with no layer, so the calculation doesn't show which way it moves a threshold.", "threshold_shift_of_all_cells_V": {"mean": -0.046, "standard_error": 0.062, "cells": 127, "mean_from_the_stack_with_no_layer": 0.218}, "left_out_of_the_mean_because": "the gap was under 0.2 eV", "r2SCAN": {"vacuum_step_hafnia_less_silica_eV": -0.626, "slab_gap_eV": 0.003, "highest_filled_state_shares": {"Si": 0.0, "O": 0.95, "Hf": 0.04, "Zr": 0.0, "Ge": 0.0}, "lowest_empty_state_shares": {"Si": 0.0, "O": 0.92, "Hf": 0.03, "Zr": 0.0, "Ge": 0.04}, "threshold_shift_V": -0.9, "largest_force_left_eV_per_angstrom": 0.61, "dopants": {"Ge": {"effective_coordination_number": 3.66, "oxygen_bond_angstrom": 1.778, "share_of_its_oxygens_on_Si": 0.4, "share_of_its_oxygens_on_Hf": 0.53}, "Zr": {"effective_coordination_number": 4.75, "oxygen_bond_angstrom": 2.043, "share_of_its_oxygens_on_Si": 0.4, "share_of_its_oxygens_on_Hf": 0.6}}, "Si_O_Si_bridges": 39, "oxygens_on_one_Si": 18, "O_O_bonds": 0}, "structure_from_the_learned_potentials": {"cell_angstrom": [10.5, 10.5, 29.0], "elements": "Si Si O O Si O Si O Si Si O O O O O O Si O O Si O O Si O O O O O Si O O O O Si O O Si Si O O Si O Si Si O O Si Si O O O O O O Si O O O O O O O Si O O Si O Si Si O O Si O O O Hf Hf O Hf Hf O Hf Hf O O O O O O Hf O O O O O O O O O Hf Hf O O O Hf Hf O O O Hf O O O O Hf O Hf O O Hf Hf O Hf Hf Hf Hf O O O O O Hf O Hf O O O O O Hf O O O Hf O Zr Zr O Ge Ge O O O O Ge O O O Ge O Zr O O O O Zr O O", "tags": "101011110001111000100001101100000001100111100011101010011100011000010001112212221112122122111221222121121112122221211122121121211122221121211122111111111111111111111111", "positions_angstrom": [[0.378, 4.14, 11.842], [3.743, 7.962, 6.147], [10.099, 0.06, 12.719], [6.683, 7.696, 8.042], [2.473, 5.936, 13.152], [1.176, 7.749, 9.497], [6.175, 9.782, 12.174], [2.715, 5.614, 9.169], [7.82, 4.75, 7.2], [2.595, 2.684, 7.476], [5.491, 1.182, 6.313], [8.556, 1.3, 10.846], [9.847, 7.848, 12.891], [5.536, 8.424, 12.698], [5.816, 10.039, 10.587], [7.615, 5.301, 8.718], [2.109, 6.927, 8.456], [10.08, 1.79, 8.313], [6.243, 6.619, 10.477], [6.416, 6.373, 8.926], [4.412, 10.348, 8.275], [3.906, 3.559, 7.796], [4.159, 0.345, 6.739], [6.336, 2.608, 11.515], [7.785, 9.613, 12.157], [9.396, 4.462, 7.037], [4.012, 2.923, 12.715], [4.196, 1.526, 10.425], [6.806, 7.455, 6.43], [1.114, 6.364, 7.324], [6.284, 1.548, 8.81], [2.072, 2.208, 8.913], [2.573, 7.153, 5.295], [4.028, 4.717, 8.917], [5.128, 5.672, 8.264], [9.579, 5.075, 12.218], [10.074, 8.088, 9.585], [6.64, 1.864, 7.244], [7.368, 5.939, 6.175], [0.243, 3.626, 10.264], [0.636, 10.357, 16.681], [1.577, 5.187, 12.004], [9.792, 0.341, 11.119], [9.496, 8.738, 6.502], [3.752, 9.564, 5.847], [1.523, 3.654, 6.803], [4.75, 2.794, 11.292], [0.6, 2.215, 9.54], [4.489, 4.113, 10.344], [0.493, 5.216, 5.107], [1.705, 7.012, 14.067], [6.892, 3.44, 6.967], [0.458, 2.851, 12.777], [9.544, 8.254, 8.063], [1.056, 6.641, 5.732], [9.258, 6.991, 10.482], [9.796, 9.488, 10.276], [0.672, 1.067, 10.664], [3.296, 7.754, 7.711], [2.926, 1.389, 6.586], [8.011, 1.134, 6.847], [6.434, 1.865, 17.39], [4.387, 3.937, 13.988], [10.473, 7.84, 5.55], [5.292, 7.533, 5.814], [9.605, 1.288, 6.819], [10.063, 10.273, 6.437], [5.154, 0.563, 9.554], [0.107, 3.94, 6.099], [7.954, 8.522, 5.96], [10.096, 2.412, 5.71], [9.091, 6.63, 12.075], [4.37, 0.544, 18.317], [0.307, 9.225, 20.155], [1.902, 3.993, 22.076], [8.622, 0.492, 23.458], [0.239, 3.163, 16.35], [4.62, 7.498, 21.882], [3.375, 0.494, 23.467], [6.036, 2.244, 22.357], [2.656, 6.068, 16.685], [8.105, 8.888, 16.779], [4.47, 2.178, 17.01], [9.872, 3.996, 21.872], [0.408, 2.199, 20.276], [9.871, 0.495, 21.876], [4.671, 2.247, 23.834], [5.803, 9.219, 20.235], [4.621, 0.498, 21.88], [0.788, 5.744, 22.358], [5.484, 7.26, 18.014], [8.328, 7.853, 18.583], [8.209, 0.313, 19.369], [9.87, 7.495, 21.872], [1.901, 7.496, 22.077], [1.703, 2.433, 15.272], [9.919, 2.247, 23.832], [7.479, 9.245, 23.881], [7.478, 5.74, 23.886], [4.358, 9.283, 17.169], [6.036, 9.244, 22.36], [4.075, 0.543, 15.855], [7.962, 4.788, 16.666], [2.228, 2.244, 23.893], [9.992, 7.359, 19.589], [10.119, 0.49, 19.437], [3.528, 5.716, 19.827], [2.229, 9.245, 23.892], [9.862, 9.719, 17.499], [3.373, 7.494, 23.469], [7.15, 0.494, 22.066], [4.621, 4.002, 21.882], [1.901, 0.494, 22.079], [4.386, 8.674, 15.213], [0.788, 2.244, 22.361], [3.59, 3.526, 18.307], [1.305, 7.329, 15.984], [8.743, 5.594, 19.454], [9.92, 9.24, 23.832], [8.625, 7.491, 23.458], [9.958, 3.996, 19.767], [7.478, 2.242, 23.881], [6.242, 0.449, 19.245], [4.616, 7.518, 19.778], [0.787, 9.243, 22.36], [7.141, 6.12, 18.157], [7.151, 3.994, 22.067], [6.023, 5.842, 20.218], [5.82, 2.266, 20.212], [2.793, 0.067, 13.41], [7.148, 7.492, 22.074], [3.373, 3.994, 23.468], [9.92, 5.742, 23.829], [8.624, 3.992, 23.457], [0.704, 5.695, 20.248], [8.922, 2.438, 16.163], [4.67, 5.745, 23.844], [6.386, 9.692, 17.438], [2.228, 5.745, 23.888], [4.946, 4.089, 19.722], [8.188, 9.569, 14.884], [0.7, 4.026, 18.119], [4.672, 9.247, 23.838], [6.034, 5.742, 22.365], [7.767, 6.506, 13.045], [1.263, 1.253, 13.758], [5.641, 6.508, 12.363], [1.833, 9.234, 16.527], [8.986, 9.32, 13.411], [7.706, 3.105, 17.323], [8.7, 2.879, 18.764], [5.62, 4.877, 13.544], [0.804, 1.154, 17.672], [4.739, 3.167, 15.339], [4.244, 10.165, 14.296], [3.035, 4.798, 14.168], [3.327, 8.465, 18.692], [0.685, 6.977, 18.047], [7.746, 2.854, 10.424], [3.684, 6.538, 12.292], [8.708, 5.984, 15.139], [7.362, 7.079, 16.247], [6.281, 4.227, 18.237], [5.543, 0.331, 13.259], [10.388, 4.922, 15.441], [2.126, 5.47, 18.433], [9.784, 7.536, 15.737], [0.248, 0.225, 15.16]]}, "structure_after_r2SCAN": {"cell_angstrom": [10.5, 10.5, 29.0], "elements": "Si Si O O Si O Si O Si Si O O O O O O Si O O Si O O Si O O O O O Si O O O O Si O O Si Si O O Si O Si Si O O Si Si O O O O O O Si O O O O O O O Si O O Si O Si Si O O Si O O O Hf Hf O Hf Hf O Hf Hf O O O O O O Hf O O O O O O O O O Hf Hf O O O Hf Hf O O O Hf O O O O Hf O Hf O O Hf Hf O Hf Hf Hf Hf O O O O O Hf O Hf O O O O O Hf O O O Hf O Zr Zr O Ge Ge O O O O Ge O O O Ge O Zr O O O O Zr O O", "tags": "101011110001111000100001101100000001100111100011101010011100011000010001112212221112122122111221222121121112122221211122121121211122221121211122111111111111111111111111", "positions_angstrom": [[0.414, 3.974, 11.878], [3.743, 7.962, 6.147], [10.036, -0.06, 12.738], [6.683, 7.696, 8.042], [2.458, 5.754, 13.198], [1.174, 7.747, 9.498], [6.059, 9.676, 12.11], [2.714, 5.61, 9.176], [7.82, 4.75, 7.2], [2.595, 2.684, 7.476], [5.491, 1.182, 6.313], [8.59, 1.252, 10.876], [9.79, 7.781, 12.779], [5.486, 8.284, 12.638], [5.749, 9.961, 10.53], [7.615, 5.301, 8.718], [2.109, 6.927, 8.456], [10.08, 1.79, 8.313], [6.209, 6.639, 10.463], [6.416, 6.373, 8.926], [4.412, 10.348, 8.275], [3.906, 3.559, 7.796], [4.159, 0.345, 6.739], [6.461, 2.742, 11.462], [7.665, 9.59, 12.122], [9.396, 4.462, 7.037], [4.218, 2.997, 12.746], [4.279, 1.568, 10.458], [6.806, 7.455, 6.43], [1.114, 6.364, 7.324], [6.284, 1.548, 8.81], [2.072, 2.208, 8.913], [2.573, 7.153, 5.295], [4.028, 4.717, 8.917], [5.128, 5.672, 8.264], [9.682, 4.989, 12.192], [10.062, 8.023, 9.574], [6.64, 1.864, 7.244], [7.368, 5.939, 6.175], [0.215, 3.477, 10.317], [0.017, 10.152, 16.589], [1.733, 4.853, 12.038], [9.82, 0.253, 11.122], [9.496, 8.738, 6.502], [3.752, 9.564, 5.847], [1.523, 3.654, 6.803], [4.854, 2.848, 11.287], [0.612, 2.119, 9.539], [4.525, 4.149, 10.353], [0.493, 5.216, 5.107], [1.462, 6.716, 13.991], [6.892, 3.44, 6.967], [0.458, 2.658, 12.819], [9.544, 8.254, 8.063], [1.056, 6.641, 5.732], [9.279, 6.861, 10.414], [9.716, 9.39, 10.315], [0.697, 0.924, 10.609], [3.296, 7.754, 7.711], [2.926, 1.389, 6.586], [8.011, 1.134, 6.847], [5.6, 1.614, 17.384], [4.492, 3.884, 14.122], [10.473, 7.84, 5.55], [5.292, 7.533, 5.814], [9.605, 1.288, 6.819], [10.063, 10.273, 6.437], [5.146, 0.559, 9.544], [0.107, 3.94, 6.099], [7.954, 8.522, 5.96], [10.096, 2.412, 5.71], [9.115, 6.503, 12.012], [3.64, 0.266, 18.036], [-0.344, 8.95, 20.001], [1.192, 3.739, 21.886], [7.912, 0.238, 23.268], [-0.446, 2.578, 16.229], [3.91, 7.244, 21.693], [2.665, 0.24, 23.278], [5.326, 1.99, 22.168], [1.947, 5.68, 16.528], [7.475, 8.632, 16.641], [3.551, 1.961, 16.718], [9.163, 3.742, 21.682], [-0.308, 1.969, 20.093], [9.162, 0.241, 21.686], [3.961, 1.994, 23.644], [5.049, 8.996, 20.027], [3.911, 0.244, 21.69], [0.079, 5.49, 22.168], [4.863, 7.135, 17.8], [7.666, 7.653, 18.439], [7.518, 0.072, 19.158], [9.16, 7.242, 21.683], [1.191, 7.242, 21.888], [1.641, 2.231, 15.517], [9.209, 1.993, 23.642], [6.769, 8.991, 23.692], [6.769, 5.486, 23.697], [3.838, 9.027, 16.902], [5.326, 8.99, 22.17], [3.628, 0.301, 15.559], [7.316, 4.431, 16.622], [1.518, 1.991, 23.703], [9.347, 7.103, 19.397], [9.448, 0.21, 19.366], [2.806, 5.505, 19.586], [1.52, 8.991, 23.702], [9.276, 9.385, 17.298], [2.664, 7.24, 23.28], [6.441, 0.24, 21.876], [3.911, 3.748, 21.692], [1.191, 0.24, 21.89], [3.968, 8.416, 14.943], [0.078, 1.99, 22.172], [2.812, 3.256, 18.184], [0.744, 7.084, 15.821], [8.055, 5.393, 19.264], [9.21, 8.987, 23.642], [7.915, 7.237, 23.269], [9.192, 3.727, 19.61], [6.768, 1.988, 23.691], [5.524, 0.273, 19.058], [3.925, 7.277, 19.568], [0.077, 8.99, 22.171], [6.488, 5.875, 17.986], [6.441, 3.74, 21.878], [5.292, 5.638, 20.014], [5.067, 2.021, 20.057], [2.498, -0.107, 13.158], [6.438, 7.238, 21.884], [2.664, 3.74, 23.279], [9.21, 5.488, 23.639], [7.914, 3.738, 23.267], [0.0, 5.397, 20.046], [8.206, 1.904, 16.509], [3.961, 5.491, 23.654], [5.803, 9.506, 17.2], [1.518, 5.491, 23.699], [4.192, 3.849, 19.543], [8.072, 9.234, 14.808], [-0.177, 3.716, 17.872], [3.963, 8.993, 23.648], [5.324, 5.488, 22.175], [7.711, 6.313, 12.838], [1.16, 1.129, 13.854], [5.608, 6.389, 12.312], [1.145, 9.076, 16.128], [8.864, 9.173, 13.319], [6.878, 2.823, 17.338], [7.693, 2.682, 18.922], [5.794, 4.848, 13.825], [0.236, 0.8, 17.73], [4.623, 2.974, 15.409], [3.936, 9.922, 14.047], [3.152, 4.757, 14.274], [2.674, 8.233, 18.359], [0.069, 6.759, 17.879], [7.82, 2.746, 10.29], [3.666, 6.398, 12.348], [7.971, 5.39, 14.916], [6.876, 6.799, 16.082], [5.51, 4.047, 18.071], [5.288, 0.176, 13.152], [9.417, 3.963, 15.019], [1.377, 5.081, 18.257], [9.363, 6.737, 15.379], [-0.278, 0.588, 15.262]]}, "run_times": ["melt and quench of 2 cells with the learned potential PET-MAD, 64 runs (168 atoms): 2,109 to 6,136 s each on 4 vCPUs (AMD EPYC, Intel Xeon).", "r²SCAN relaxation, 128 runs (168 atoms): 109 to 1,569 s each on 16 vCPUs (AMD EPYC, Intel Xeon).", "HSE06 single point, 4 runs (168 atoms): 424 to 1,477 s each on 16 vCPUs (AMD EPYC, Intel Xeon)."]}